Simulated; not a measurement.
{"formula": "La2Mg4CoRh", "space_group": "Amm2", "property": "orbital make-up of the electronic states", "method": {"name": "r²SCAN, with Löwdin's projections of the states", "program": "our DFT code", "known_error": "In our tests on 61 crystals, our DFT code and VASP agreed within 0.05 eV on a centre and 1 point on a share nine times in ten, but another choice of orbitals often changes a share by 10 to 60% of itself, and typically moves a centre by 0.1 eV, or by 0.3 for an early metal's d and 0.7 for a metal's p."}, "notes": ["Our DFT code projects the states on free atoms' orbitals, made orthogonal by Löwdin's method, and our own script averages over energy, so counts and shares are approximate.", "A shell's centre is the mean energy of the middle 80% of its filled states, over all its element's atoms, and its marks are the means around their 10% and 90% points. Its count includes its share of the bonds, so a formally empty shell has one too.", "Energies are from the Fermi level, and states are counted down to −12 eV, or −17 for La 5d. A shell may have gaps between its marks, so its centre is a mean and needn't be a level. Weight in a distant band can pull a mark far out, and the centre too.", "Densities of states are of both spins, and are converged to about 5%, except beside narrow peaks and in dips. Those at the Fermi level are averaged over about 0.1 eV, so beside a steep edge they take in its tail.", "The rest of the states lies in shells that aren't named, such as most elements' outer s, or in no orbital, as between the atoms. Most metals' empty p shells aren't projected on, so their neighbours' counts and shares take in part of that weight.", "The d shell of La is wide enough to take in part of the neighbours' states, so its weight in the filled states and at the Fermi level can be too high.", "The f shell of La is empty in the free atom, so its count is mixed in from other states, and its weight in the filled states and at the Fermi level depends much on the projection.", "The remaining notes are on the crystal's structure and ground state.", "r²SCAN puts the magnetic metals Cr, Fe and Co too low in energy beside many of their compounds, so one that has been made can seem unstable, most of all where that element is among its competing phases.", "r²SCAN can give a metal moments that are too large, or that the real one lacks, and can choose the wrong order."], "caution": "The crystal's structure or ground state is in some doubt; see the notes after the results.", "structure": {"cell": {"a": 8.625, "b": 4.142, "c": 10.355}, "sites": [["La", "2a", 0, 0, 0], ["La", "2b", 0.5, 0, 0.1246], ["Mg", "4c", 0.1969, 0, 0.7171], ["Mg", "4c", 0.3071, 0, 0.4049], ["Co", "2a", 0, 0, 0.2857], ["Rh", "2b", 0.5, 0, 0.8333]], "relaxed_in": "r²SCAN", "starting_structure": "a calculated one from the Open Quantum Materials Database"}, "values": {"filled_shells": {"La 5d": {"electrons_per_atom": 2.8, "centre_eV": -1.82, "lower_mark_eV": -3.7, "upper_mark_eV": -0.3}, "La 4f": {"electrons_per_atom": 0.2, "centre_eV": -1.33, "lower_mark_eV": -2.8, "upper_mark_eV": -0.2}, "Co 3d": {"electrons_per_atom": 7.9, "centre_eV": -2.12, "lower_mark_eV": -3.2, "upper_mark_eV": -1.0}, "Rh 4d": {"electrons_per_atom": 8.7, "centre_eV": -2.25, "lower_mark_eV": -3.1, "upper_mark_eV": -1.3}}, "states_at_the_fermi_level_per_eV_per_atom": 0.59, "mean_states_per_eV_per_atom_in_ranges_from_the_fermi_level": {"−1.5 to 0 eV": 0.72, "−0.3 to 0 eV": 0.56, "0 to 0.3 eV": 0.6, "0 to 1.5 eV": 0.67}, "shares_at_the_fermi_level_percent": {"La 5d": 38, "Co 3d": 13, "Rh 4d": 8, "La 4f": 5, "the rest": 36}, "states_at_the_fermi_level_per_eV_per_atom_of_its_element": {"La 5d": 0.89, "La 4f": 0.11, "Co 3d": 0.62, "Rh 4d": 0.38}}, "ground_state": {"method": "r²SCAN", "program": "our DFT code", "energy_above_hull_meV_per_atom": 64, "magnetic_order": "ferromagnetic", "kind_of_order_is_decided_in_this_method": false}, "notes_on_the_results": {"notes": ["Within 1.5 eV of the Fermi level the density of states, per eV and atom and averaged over about 0.1 eV, is highest (1.23) at −1.45 eV. Within 1.5 eV of the Fermi level it is lowest (0.53) at +1.35 eV.", "The remaining notes are on the crystal's structure and ground state.", "The magnetic order is undecided, since the lowest states are too close to rank with confidence."]}, "run_times": {"this_property": ["Our DFT code, r²SCAN single point with density of states (8 atoms, 324 k-points, 2,312-point k-mesh for the density of states, spin-polarised): 1.8 min on 16 vCPUs (AMD EPYC)."]}}